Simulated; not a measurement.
{"formula": "RbCe2CuTe4", "space_group": "Cmcm", "property": "electric field gradients and quadrupole couplings", "method": {"name": "r²SCAN+rVV10", "program": "dft", "known_error": "In our tests on 74 crystals, none a known magnet or with a U, 83 quadrupole couplings lay typically 10% from the measured ones, but small ones can be far off, and in four salts with nearly degenerate d orbitals Fe's Mössbauer splittings were mostly 1.6 to 3 times too large."}, "notes": ["The gradients are for atoms at rest. Vzz is the tensor's principal value of largest size. A coupling is the size of eQVzz/h, for the isotope's tabulated quadrupole moment Q (Stone, IAEA, INDC(NDS)-0833, 2021). A site's number counts its element's sites in the structure's order.", "Spin–orbit coupling is left out, which can move the gradients at and beside Ce and Te. In our tests it moved some heavy elements' by next to nothing, and Bi's in Bi₂Se₃ by over half.", "The gradients are those of the magnetic state, whose order, uneven filling of the orbitals or slight distortion can give a site a gradient or an asymmetry that the structure's symmetry forbids. Where it makes a site's atoms differ, the largest is given. An NQR line leaves out the hyperfine field of that order, which would split it.", "The remaining notes are on the crystal's structure and ground state.", "r²SCAN leaves the 4f electron of trivalent Ce at the Fermi level, which can make an insulator a metal. A partly filled 4f shell has several states in r²SCAN, and a calculation can end in one that is up to 0.1 eV per atom above the lowest.", "Beside the open 4f shell of trivalent Ce, Eu or Yb, the gap in r²SCAN+rVV10 usually opens at the 4f levels, and was 4 to 8 times too narrow in our tests on five oxides.", "With spin–orbit coupling a gap in r²SCAN+rVV10 is usually too narrow, so it needn't be nearer the real one than the gap without.", "r²SCAN+rVV10 can choose the wrong magnetic order, or give one to a crystal that really has none."], "caution": "Some of these results are doubtful; see the notes after them.", "values": {"sites": {"Rb": {"Vzz_1e21_V_per_m2": 1.06, "asymmetry": 0.42, "isotope": "87Rb", "quadrupole_coupling_size_MHz": 3.43, "highest_NQR_line_MHz": 1.77}, "Ce": {"Vzz_1e21_V_per_m2": null}, "Cu": {"Vzz_1e21_V_per_m2": -1.87, "asymmetry": 0.85, "Vzz_axis": "along a", "isotope": "63Cu", "quadrupole_coupling_size_MHz": 9.97, "highest_NQR_line_MHz": 5.55}, "Te1": {"Vzz_1e21_V_per_m2": -3.59, "asymmetry": 0.5}, "Te2": {"Vzz_1e21_V_per_m2": 16.9, "asymmetry": 0.48}, "Te3": {"Vzz_1e21_V_per_m2": 11.2, "asymmetry": 0.27}}}, "structure": {"cell": {"a": 4.509, "b": 15.572, "c": 15.596}, "sites": [["Rb", "4c", 0, 0.1064, 0.25], ["Ce", "8f", 0, 0.364, 0.0618], ["Cu", "4c", 0, 0.8394, 0.25], ["Te", "4a", 0, 0, 0], ["Te", "4c", 0, 0.4298, 0.25], ["Te", "8f", 0, 0.2662, 0.6176]], "relaxed_in": "r²SCAN+rVV10", "starting_structure": "a calculated one from the Open Quantum Materials Database"}, "ground_state": {"method": "r²SCAN+rVV10", "program": "dft", "energy_above_hull_meV_per_atom": 12, "magnetic_order": "antiferromagnetic", "kind_of_order_is_decided_in_this_method": false}, "notes_on_the_results": {"notes": ["In 10²¹ V/m², Vzz comes out as −0.87 (asymmetry 0.57) at Ce. That isn't given as a value, since the f shell may be partly filled, and this calculation can't be relied on for which of its orbitals are filled.", "By Löwdin's projections, Cu's d orbitals hold 9.83 electrons, and dxy + dx²−y² − (dxz + dyz)/2 − dz² is −0.02, with z along the axis of Vzz. These counts move charge from anions to cations, so they compare only between sites with like neighbours, and to about 0.03 electron. A positive imbalance makes Vzz more positive, but uneven p orbitals, which aren't counted, often outweigh it.", "Where the asymmetry is near 1, Vzz's sign and axis say little.", "The remaining notes are on the crystal's structure and ground state.", "The magnetic order is undecided, since the states that were compared may fill their orbitals differently."]}, "run_times": {"this_property": ["r²SCAN+rVV10 single point with electric field gradients (16 atoms, 80 k-points, spin-polarised): 4.9 min on 16 vCPUs (Intel Xeon).", "r²SCAN+rVV10 single point (16 atoms, 80 k-points, spin-polarised): 4.9 min on 16 vCPUs (Intel Xeon).", "Together these used 2.6 vCPU-hours."]}}